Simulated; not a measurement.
{"step": "CH2C(C)O* → CH2* + CCO*", "face": "Ru(10-11)", "about": "Part of a network of reactions for the thermal atomic layer deposition of Ru on itself. The slab was cut from the crystal at rev-vdW-DF2's lattice (a = 2.711, c = 4.276 Å), and is 6.5 Å thick, with its lowest 50% of atoms held. In rev-vdW-DF2 its surface energy is 10% above that of the lowest face that was tried, (0001). In rev-vdW-DF2's tests of this slab with Cl, CO and an adatom, a finer k-mesh than the energies' moved an energy of adsorption by up to 0.02 eV (1.0%), a wider cell (where the site was the same) by 0.008 eV (0.4%), and more held layers by 0.09 eV (4.8%), where the percentages are of those energies' mean size.", "method": "Plane-wave PAW DFT in our DFT code. rev-vdW-DF2 made the structures and vibrations, from starts that learned potentials proposed, and r²SCAN+rVV10, optB88-vdW and RPBE are single points on those structures. optB88-vdW is close kin to rev-vdW-DF2, so their agreement shows little, and RPBE has no dispersion, so it binds large fragments too weakly. A star marks what is adsorbed. Each fragment is alone in its cell on a clean face, where a film that grows is crowded and rough. Energies are electronic, with no zero-point energy unless they say so. The slab is Ru56, with its lowest 28 atoms held, in a cell of 0.93 nm² by 22.5 Å, with a dipole correction. Its k-mesh is 2×2 shifted for structures and 3×3 for energies, which are extrapolated from a Gaussian smearing of 0.2 eV. Each energy had a search for lower electronic states. rev-vdW-DF2's also tested for a magnet, and the other methods have spin only where it found one. Wavenumbers are with the slab held still, so by the reduced mass the stretch of a bond to one of its atoms is too low, by up to about half where that atom is much the lighter. Reactants and products are each at their lowest found, and apart, from runs that aren't among those timed here. Atoms count as bonded within 1.22 times the sum of their covalent radii plus 0.1 Å, and hollows of different stacking aren't told apart.", "search": "The learned potential PET-MAD began 18 scans and 40 guesses with the bonds half made, and refined the lowest, which it also tried at 24 other places. Another learned potential climbed from 32 copies of the lowest tops. DFT tried 2 of the lowest paths, and a lower one may exist. Moves between sites and conformers are taken to be faster than the step. One calculator jumped between all these structures, which is the likely cause of any warning on its trajectory's energy.", "known_errors": ["Against 15 barriers of small molecules on Ru, Rh, Ir and NiAl, derived from measurements (three are those of functionals that match molecular beams, one of them RPBE), the mean absolute error was 0.41 eV (46% of the mean size) in rev-vdW-DF2, 0.50 (55%) in r²SCAN+rVV10, 0.35 (39%) in optB88-vdW and 0.16 (18%) in RPBE. On average rev-vdW-DF2 put the 7 from the gas 0.56 eV (77%) too low, the 5 splittings on the surface 0.29 eV (31%) too low and the 3 recombinations 0.28 eV (22%) too high. In rev-vdW-DF2, 29 differences between them of over 0.2 eV (0.87 on average) were 58% off, and 86% had the right sign. So rev-vdW-DF2 missed our pass mark (0.2 eV and 25%, with differences under 50% off and 85% right in sign). RPBE met it. Trends between faces are barely tested. No measured case had a halogen, a precursor or a large ligand, or was on Mo or a silicide.", "A random 162 steps were searched again on PET-MAD alone, about three times as hard and from another seed. In rev-vdW-DF2 its top was over 0.1 eV lower (about 14% of a typical barrier) in 24, and that much higher in 11. Only 10 of the lower ones were converged saddles that lead to the products, and those were at most 0.5 eV lower.", "As a test of the program alone, VASP made r²SCAN+rVV10 single points on the same structures for 1099 steps of smaller fragments without spin. Its barriers differed from our DFT code's by a mean 0.004 eV (0.6% of their mean size), and by at most 0.03."], "outcome": "The top is a saddle that was converged on DFT's forces, with a negative curvature along its mode. DFT relaxations from its two sides gave the structures before and after it. Those could stop at 0.05 eV/Å, so either may be a shelf and no true minimum.", "top_above_the_reactants_eV": {"rev-vdW-DF2": 0.67, "r²SCAN+rVV10": 0.8, "optB88-vdW": 0.69, "RPBE": 0.44, "range": "0.36 eV, 55% of their mean size (0.13 eV without RPBE)"}, "reaction_energy_eV": {"rev-vdW-DF2": -0.26, "r²SCAN+rVV10": -0.2, "optB88-vdW": -0.26, "RPBE": -0.56, "range": "0.36 eV, 113% of their mean size (0.06 eV without RPBE)", "signs": "agree"}, "rates": {"about": "By transition-state theory, at kT/h over the highest in free energy of the top and the two sides, with no tunnelling, diffusion or count of equivalent paths. Where two fragments meet, a constant is per site, and is to be multiplied by both coverages. The adsorbate's atoms vibrate harmonically on a rigid slab, with imaginary modes and those under 50 cm⁻¹ raised to that, which understates the entropy of what is loosely bound.", "°C": [200, 300, 400], "forward": {"rev-vdW-DF2_zero_point_change_to_the_top_eV": -0.13, "rev-vdW-DF2_prefactor_over_the_top_at_300_°C_per_s": "5.6e+13", "log10_rate_constant_per_s": {"rev-vdW-DF2": [7.8, 9.0, 9.8], "r²SCAN+rVV10": [6.5, 7.8, 8.8], "optB88-vdW": [7.6, 8.8, 9.6], "RPBE": [10.3, 11.0, 11.5], "range": [3.8, 3.2, 2.7], "range_without_RPBE": [1.3, 1.2, 1.0]}}, "backward": {"rev-vdW-DF2_zero_point_change_to_the_top_eV": 0.0, "rev-vdW-DF2_prefactor_over_the_top_at_300_°C_per_s": "2.3e+12", "log10_rate_constant_per_s": {"rev-vdW-DF2": [2.5, 4.2, 5.4], "r²SCAN+rVV10": [1.6, 3.5, 4.9], "optB88-vdW": [2.2, 4.0, 5.3], "RPBE": [1.7, 3.6, 4.9], "range": [0.9, 0.7, 0.5], "range_without_RPBE": [0.9, 0.7, 0.5]}}}, "in_rev-vdW-DF2": {"apart": {"CH2C(C)O*": "C to 4 Ru; C to 1 Ru (×2); O to 2 Ru", "CH2*": "C to 3 Ru; H to 1 Ru", "CCO*": "C to 4 Ru"}, "along_the_path": {"before": {"eV_against_the_top_on_the_structures_mesh": -0.28, "parting_C2–C3_Å": 1.55, "bonded": "C to 4 Ru; C to 2 Ru"}, "top": {"eV_against_the_top_on_the_structures_mesh": 0.0, "parting_C2–C3_Å": 1.96, "bonded": "C to 4 Ru; C to 3 Ru"}, "after": {"eV_against_the_top_on_the_structures_mesh": -0.83, "parting_C2–C3_Å": 3.1, "bonded": "C to 4 Ru; C to 3 Ru; H to 1 Ru"}}, "at_the_top": {"bonds_to_the_slab_Å": {"C1–Ru(s)": [2.12, 2.15, 2.16, 2.19], "C3–Ru(s)": [2.1, 2.25, 2.39]}, "own_bonds_Å": {"C1–C2": 1.43, "C3–H4": 1.14, "C3–H5": 1.11, "C2–O6": 1.19}, "bader_charge_e": -0.98, "bader_charges_e": {"C1": -0.54, "C2": 0.98, "C3": -0.47, "H4": 0.03, "H5": 0.08, "O6": -1.06}, "work_function_eV": {"clean": 5.2, "with_it": 5.38}, "d_band_centre_of_the_bonded_atoms_when_clean_eV": -1.38, "largest_move_of_a_slab_atom_Å": 0.07, "wavenumbers_cm-1": "447i 53 138 245 270 348 380 496 529 538 557 758 829 1001 1279 1796 2543 2930", "structure_Å": "C1 0.00 0.00 0.88; C2 0.55 0.54 2.09; C3 2.29 1.22 1.53; H4 2.80 0.28 1.94; H5 2.46 2.02 2.26; O6 0.31 0.74 3.24; Ru(s) 1.21 1.37 -0.26; Ru(s) 1.18 -1.35 -0.25; Ru(s) -1.46 1.39 0.04; Ru(s) -1.45 -1.36 0.07; Ru(s) 3.40 2.72 0.04; Ru(s) 3.46 0.01 0.04"}}, "run_times": ["a search for a fragment's poses with the learned potential PET-MAD (62 atoms): 568 s on 16 vCPUs (Intel Xeon).", "a search for a step's saddles with the learned potential PET-MAD (62 atoms): 784 s on 16 vCPUs (AMD EPYC).", "rev-vdW-DF2 search for a saddle and its ends in our DFT code, with the learned potential PET-MAD choosing the steps (62 atoms): 331 s on 16 vCPUs (AMD EPYC).", "rev-vdW-DF2 relaxation of a slab in our DFT code (56 atoms): 27 s on 16 vCPUs (AMD EPYC).", "rev-vdW-DF2 single point on a slab in our DFT code, with a search for lower electronic states, 3 runs (56 to 62 atoms): 19 to 218 s each on 16 vCPUs (AMD EPYC).", "r²SCAN+rVV10 single point on a slab in our DFT code, with a search for lower electronic states, 2 runs (56 to 62 atoms): 134 to 312 s each on 16 vCPUs (AMD EPYC, Intel Xeon).", "optB88-vdW single point on a slab in our DFT code, with a search for lower electronic states, 2 runs (56 to 62 atoms): 30 to 45 s each on 16 vCPUs (AMD EPYC).", "RPBE single point on a slab in our DFT code, with a search for lower electronic states, 2 runs (56 to 62 atoms): 65 to 99 s each on 16 vCPUs (Intel Xeon).", "searches for saddles and their ends with a learned potential, and not DFT (62 atoms): 20 s on one shared H100.", "rev-vdW-DF2 force constants of an adsorbate by finite differences in our DFT code (62 atoms): 1,089 s on 16 vCPUs (Intel Xeon)."]}